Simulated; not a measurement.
{"formula": "Bi2Pt2O7", "space_group": "Fd-3m", "property": "point defect", "of": {"defect": "Pb on Bi's site"}, "method": {"name": "HSE06 supercell at one k-point, with the atoms held where r²SCAN left them after a search in PBEsol, and corrected for its size", "program": "VASP 6.6.1, with our DFT code for the band gap and the permittivities, and pydefect 0.10.1 for the correction"}, "notes": ["Charges from +1 to −1 were calculated, in a supercell of 88 atoms whose images lie 10.4 Å apart. There, at one mean-value k-point, away from Γ, VASP relaxed nine defect structures with PBEsol, and then, with r²SCAN, the best at each charge that the defect held. A relaxation stops, often at its first step in the second functional, once it is predicted to gain under 4 meV more in the first or 8 meV in the second, and that gain is counted. One that runs out of steps may have up to 50 meV left. The size correction (after Kumagai and Oba) uses a static permittivity of 34.", "Spin–orbit coupling is left out, and could move a level in the 6p shell of Pb by half an eV or more, though hardly one in its 6s shell.", "Only the nearest neighbours are listed, so longer bonds may be left out.", "The remaining notes are on the crystal's structure and ground state.", "The ground state's two gaps alone don't show whether spin–orbit coupling has inverted the bands.", "With spin–orbit coupling a gap in r²SCAN is usually too narrow, unless the bands are inverted, so it needn't be nearer the real one than the gap without."], "caution": "Some of these results are doubtful; see the notes after them.", "values": {"host_band_gap_eV": 2.09, "stable_charges": null, "transition_levels": [{"charges": "+1/-1", "above_valence_band_eV": null, "below_conduction_band_eV": null}]}, "structure": {"origin_choice": 2, "cell": {"a": 10.423}, "sites": [["Bi", "16c", 0, 0, 0], ["Pt", "16d", 0.5, 0.5, 0.5], ["O", "8a", 0.125, 0.125, 0.125], ["O", "48f", 0.4183, 0.125, 0.125]], "relaxed_in": "r²SCAN", "starting_structure": "a calculated one from the Materials Project"}, "ground_state": {"method": "r²SCAN", "program": "our DFT code", "energy_above_hull_meV_per_atom": 11, "magnetic_order": "none"}, "notes_on_the_results": {"notes": ["VASP then ran HSE06 on two of the defect's structures and on the perfect cell, with the atoms held. Those are the states that were stable in r²SCAN or might become so, and the hybrid hasn't tested any other charge. The valence-band top is the perfect cell's highest level, moved by r²SCAN's step from its k-point to the true top, and the gap of 2.1 eV is HSE06's by our DFT code. These values leave out spin–orbit coupling, which narrows the ground state's gap by 0.25 eV.", "As the Fermi level rises through the gap, the defect's charge seems to go from +1 to −1. (+1/−1) isn't settled: at a charge of 0, the search for a trapped hole found only one that has at most a quarter of its orbital on any one atom, and whose depth this method can't give. Such a carrier can still be a small polaron that one atom shares with its neighbours. By r²SCAN or r²SCAN+rVV10, with the self-interaction taken out, most that we examined had over two thirds of their orbital on seven atoms. Whatever that state's energy, the charges +1 and −1 cross 0.75 eV above the valence-band top and 1.34 eV below the conduction-band bottom, so the acceptor level is at least that deep. The charge of +1 may not be stable at all, since the state at a charge of 0 may lie lower.", "Counting from the valence-band top, the study from r²SCAN's energies, in the same gap, has (+1/−1) unsettled at 0.92 eV. Not all of that study's levels are settled.", "At a charge of −1, it has 8 O at 2.38 to 2.63 Å, where Bi had 8 O at 2.26 to 2.54 Å. At a charge of +1, it has 8 O at 2.06 to 2.52 Å, where Bi had 8 O at 2.26 to 2.54 Å.", "The remaining notes are on the crystal's structure and ground state.", "In our tests on compounds of Rh, Ir, Pd, Pt or Au with oxygen or a halogen, so narrow a gap in r²SCAN was typically 45 to 65% narrower than HSE06's, which may itself be too wide."], "on_the_method": {"known_error": "Only two deep acceptors' levels were checked, which were 0.06 and 0.13 eV deeper than measured."}}, "run_times": {"this_property": ["Our DFT code, HSE06 single point (22 atoms, 4×4×4 k-mesh): 23 s on 16 vCPUs (AMD EPYC).", "Our DFT code, r²SCAN single point with band energies (22 atoms, 4×4×4 k-mesh, bands at 4 k-points): 14 s on 4 vCPUs (Intel Xeon).", "Our DFT code, r²SCAN DFPT Γ-point phonons, permittivity and Born charges with their ground state (22 atoms, 5×5×5 k-mesh, further k-points of its own for the field's response): 86 s on 16 vCPUs (AMD EPYC).", "Our DFT code, r²SCAN DFPT Γ-point phonons with their ground state (22 atoms, 7×7×7 k-mesh): 2.9 min on 16 vCPUs (AMD EPYC).", "pydefect, finite-size charge corrections, 17 runs: 2 to 4 s each on 4 vCPUs (AMD EPYC), summing to 45 s.", "Its runs, timed or not, include those on the perfect crystal, and the semilocal search for the defect's structures."]}}